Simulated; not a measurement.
{"title": "Cu dissolved in AuAl₂", "series": ["Cu in intermetallic compounds, on a host atom's site", "Guests in AuAl₂, on the Al site", "Guests in AuAl₂, on the Au site"], "method": "Plane-wave PAW DFT in our DFT code, in a neutral periodic cell of the ideal crystal, of fixed size, at 0 K, with no zero-point energy or spin–orbit coupling. The learned potential PET-MAD-S 1.6 proposed starting structures, and gives none of the values. r²SCAN relaxed them with quicker settings: a 2×2×2 k-mesh, a smearing of 0.2 eV, coarser grids, larger cores for a host's late metals, and plane waves that fade out around 390 eV. r²SCAN's energies are single points at those structures, on a 6×6×6 mesh (interpolated from a coarser one) with that cutoff at 450 eV and a search for lower electronic and magnetic states, and are extrapolated from a smearing of 0.1 eV to none. PBEsol, RPBE and optB86b-vdW gave single points on the coarse mesh, with spin only where r²SCAN has moments and with those structures stretched to each one's own lattice, and take r²SCAN's correction for the mesh.", "definitions": "A solution energy is that of putting one guest atom in the crystal, and is positive where that costs energy. The guest comes from face-centred cubic Cu. A removed host atom goes to a reservoir at either of two limits. Each is where the host meets that pure element (face-centred cubic Au; face-centred cubic Al) or, if that comes first, where the other element's vacancies cost nothing. Each method has its own limits, which are named as in r²SCAN. These are outer bounds, which ignore antisites, the host's other compounds and any that the guest would form. A relaxation volume is by how much the defect would swell a free crystal, from the cell's pressure. The strain energy is roughly what that swelling would take off the solution energy, and hasn't been taken off. A route's highest saddle includes the making of any vacancy, and so is its activation energy in equilibrium, along its easiest direction. Routes and sites that aren't listed aren't compared, and may be lower.", "known_errors": "These solution energies haven't been checked against measurements. In compounds, activation energies were on average 51% off the measured ones, and 9 of 10 were too high. That misses our mark for the values. In tests, a final mesh 1.6 times as dense moved 9 solution energies by 0.03 eV on average (0.9% of their size, and 0.06 eV at most). Cells of twice the size moved 15 solution energies by 0.05 eV on average (1.4% of their size, and 0.19 eV at most). VASP in our DFT code's place moved 9 solution energies by 0.01 eV on average (0.3% of their size, and 0.03 eV at most).", "doubts": ["Some of these results are doubtful; see the notes after them."], "host": {"name": "AuAl₂", "structure": "fluorite", "space_group": "Fm-3m (225)", "r²SCAN lattice constants, Å": [6.012, 6.012, 6.012], "r²SCAN bulk modulus, GPa": 118, "supercell": "96 sites, at least 12.02 Å from their images", "formation energy, eV per atom": {"r²SCAN": -0.48, "PBEsol": -0.45, "RPBE": -0.42, "optB86b-vdW": -0.44}, "r²SCAN mean Bader charges, e": {"Au": -3.81, "Al": 1.9}, "r²SCAN chemical potentials, in eV from the pure elements'": {"Au-rich": {"Au": 0.0, "Al": -0.73}, "Al-rich": {"Au": -1.45, "Al": 0.0}}}, "sites": {"on the Au site": {"solution energy, eV": {"against pure Au": {"r²SCAN": 0.91, "PBEsol": 0.9, "RPBE": 0.8, "optB86b-vdW": 0.82}, "Au-rich": {"r²SCAN": 0.91, "PBEsol": 0.9, "RPBE": 0.8, "optB86b-vdW": 0.82}, "Al-rich": {"r²SCAN": -0.55, "PBEsol": -0.46, "RPBE": -0.45, "optB86b-vdW": -0.5}}, "agreement": "r²SCAN, PBEsol, RPBE and optB86b-vdW put its value against pure Au from 0.80 to 0.91 eV, a spread of 12% of r²SCAN's value.", "in r²SCAN": {"guest's nearest atoms' distances, Å": {"Al": [2.51, 2.51, 2.51, 2.51, 2.51, 2.51, 2.51, 2.51]}, "guest's Bader charge, e": -3.16, "guest's Bader volume, Å³": 30.0, "guest's moment, μB": 0.0, "relaxation volume, Å³": -6.8, "those distances in the perfect crystal, Å": {"Al": [2.6, 2.6, 2.6, 2.6, 2.6, 2.6, 2.6, 2.6]}, "guest's distance from the site, Å": 0.0, "largest move of a host atom, Å": 0.09, "strain energy of the fixed cell, eV": 0.01, "atoms around the guest (x y z from it, Å)": "Al -1.45 1.45 -1.45; Al 1.45 1.45 -1.45; Al -1.45 -1.45 -1.45; Al 1.45 -1.45 -1.45; Al -1.45 -1.45 1.45; Al 1.45 1.45 1.45; Al 1.45 -1.45 1.45; Al -1.45 1.45 1.45"}}, "on the Al site": {"solution energy, eV": {"against pure Al": {"r²SCAN": 1.1, "PBEsol": 1.0, "RPBE": 0.76, "optB86b-vdW": 0.9}, "Au-rich": {"r²SCAN": 0.38, "PBEsol": 0.32, "RPBE": 0.13, "optB86b-vdW": 0.24}, "Al-rich": {"r²SCAN": 1.1, "PBEsol": 1.0, "RPBE": 0.76, "optB86b-vdW": 0.9}}, "agreement": "r²SCAN, PBEsol, RPBE and optB86b-vdW put its value against pure Al from 0.76 to 1.10 eV, a spread of 31% of r²SCAN's value.", "in r²SCAN": {"guest's nearest atoms' distances, Å": {"Au": [2.65, 2.65, 2.65, 2.65], "Al": [2.95, 2.95, 2.95, 2.96, 2.96, 2.96]}, "guest's Bader charge, e": 0.12, "guest's Bader volume, Å³": 15.2, "guest's moment, μB": 0.0, "relaxation volume, Å³": -1.6, "those distances in the perfect crystal, Å": {"Au": [2.6, 2.6, 2.6, 2.6], "Al": [3.01, 3.01, 3.01, 3.01, 3.01, 3.01]}, "guest's distance from the site, Å": 0.0, "largest move of a host atom, Å": 0.05, "strain energy of the fixed cell, eV": 0.0, "atoms around the guest (x y z from it, Å)": "Au 1.53 -1.53 -1.53; Au -1.53 1.53 -1.53; Au -1.53 -1.53 1.53; Au 1.53 1.53 1.53; Al 0.00 0.00 -2.95; Al 0.00 -2.95 0.00; Al -2.95 0.00 0.00; Al 2.96 0.00 0.00; Al 0.00 2.96 0.00; Al 0.00 0.00 2.96"}}}, "compared": {"Au-rich": {"lowest of these sites": {"r²SCAN": "Al site", "PBEsol": "Al site", "RPBE": "Al site", "optB86b-vdW": "Al site"}, "each route's highest saddle over the guest on its lowest site, eV": {"by Al vacancies": {"r²SCAN": 2.17, "PBEsol": 2.15, "RPBE": 1.69, "optB86b-vdW": 1.96}}}, "Al-rich": {"lowest of these sites": {"r²SCAN": "Au site", "PBEsol": "Au site", "RPBE": "Au site", "optB86b-vdW": "Au site"}, "each route's highest saddle over the guest on its lowest site, eV": {"by Al vacancies": {"r²SCAN": 4.54, "PBEsol": 4.28, "RPBE": 3.53, "optB86b-vdW": 4.03}}}}, "notes_on_the_results": {"doubts": ["The route by Al vacancies has doubts, which its own record lists."]}, "run_times": ["r²SCAN relaxation of the perfect supercell, in our DFT code (96 atoms): 43 s on 16 vCPUs (AMD EPYC).", "r²SCAN single points at the full cutoff, on the fine mesh with a search for lower electronic states, and on the coarse mesh, in our DFT code, 3 runs (96 atoms): 25 to 26 s each on one H100.", "single points in PBEsol, RPBE, optB86b-vdW, in our DFT code, 3 runs (96 atoms): 11 s each on one H100.", "relaxations of a reference crystal or molecule in each functional, in our DFT code, 8 runs (1 to 3 atoms): 5 to 14 s each on 8 vCPUs (AMD EPYC, Intel Xeon).", "a search for single sites' forms with the learned potential PET-MAD-S 1.6, which only proposes structures, 2 runs (96 atoms): 62 to 89 s each on 4 vCPUs (AMD EPYC).", "r²SCAN relaxations of one site, in our DFT code, 2 runs (96 atoms): 52 to 53 s each on 8 vCPUs (AMD EPYC 9755)."]}